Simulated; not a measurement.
{"formula": "La2CuFeO6", "space_group": "R-3", "property": "magnetic ground state among collinear orders", "method": {"name": "r²SCAN+U (U = 3 eV on Cu and 2.5 eV on Fe)", "program": "dft", "known_error": "On oxides and halides with a U in our tests, it told rightly whether a magnet has a net moment or is an antiferromagnet in 158 of 184, missed measured ordered moments by 0.3 μB on average, and gave an order to 10 of 11 that really have none. Its competing phases and elements may have used one too. Put on one zero, their energies agreed within 0.13 meV per atom in nine of ten, but about one magnetic run in fifty ended in another state."}, "notes": ["The moments are spins alone, and a site's is that within a sphere whose radius is about 0.4 of its atom's shortest bond.", "In our tests on ten oxides and oxychlorides of divalent Cu, the gap in r²SCAN with a U missed measured ones by 0.4 eV on average, and was from 1.0 too narrow to 0.4 too wide.", "Where Cu is beyond divalent, the gap and the moments can be false: r²SCAN with a U gave both to LaCuO₃, whose films are paramagnetic metals (Wang et al., arXiv:2504.07369, 2025)."], "caution": "Some of these results are doubtful; see the notes after them.", "structure": {"cell": {"a": 5.545, "c": 13.3}, "sites": [["La", "6c", 0, 0, 0.2496], ["Cu", "3a", 0, 0, 0], ["Fe", "3b", 0, 0, 0.5], ["O", "18f", 0.0024, 0.4397, 0.2497]], "relaxed_in": "r²SCAN+U (U = 3 eV on Cu and 2.5 eV on Fe)", "starting_structure": "a calculated one, made by putting other elements into a structure from the Materials Project or the Crystallography Open Database and relaxing it with the learned potential PET-OMat"}, "values": {"magnetic_order": "ferrimagnetic", "kind_of_order_is_decided_in_this_method": true, "net_moment_μB_per_formula_unit": 3.0, "magnetisation_T": 0.3, "site_moments_μB": {"Cu": -0.87, "Fe": 3.75, "O": -0.04}, "list_of_orders": [{"order": "parallel spins on Fe with Cu opposed", "energy_meV_per_magnetic_atom": 0}, {"order": "spins opposed in 1/6 of the Fe–Fe pairs at 5.47 Å", "energy_meV_per_magnetic_atom": 98}, {"order": "spins opposed in 2/3 of the Fe–Fe pairs at 5.47 Å", "energy_meV_per_magnetic_atom": 135}, {"order": "spins opposed in all of the Fe–Fe pairs at 5.47 Å", "energy_meV_per_magnetic_atom": 173}]}, "ground_state": {"method": "r²SCAN+U", "program": "dft", "energy_above_hull_meV_per_atom": 0}, "notes_on_the_results": {"notes": ["By their coarse meshes of k-points, the list's energies can be several meV off.", "Spins are opposed in all of the Cu–Fe pairs at 3.89 Å and in none of the Cu–Cu pairs at 5.47 Å. The pairs that O bridges at over 140° are Cu–O–Fe at 3.89 Å (160°), all opposed.", "This is the lowest state found from 13 collinear starts. The list's distances and energies, per Cu or Fe atom, are from rougher runs with fewer k-points, on the structure relaxed from parallel spins. With the two compared states relaxed and with the full k-points, the best other state of short period whose large spins aren't parallel lies 115 meV per Cu or Fe atom higher. An order that turns over less often, as with two layers up and two down, lies closer to parallel spins, at +88 meV per Cu or Fe atom with the full k-points, but isn't counted as the best other state. The list leaves out further states, from +107 up."]}}